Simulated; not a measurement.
{"formula": "Na2GeS3", "space_group": "P2_1/c", "property": "refractive index and optical absorption", "method": {"name": "r²SCAN by independent particles, moved to HSE06's gap, without excitons, local fields, phonons or spin–orbit coupling", "program": "dft", "known_error": "In our tests on 54 crystals with direct gaps over 1.2 eV, it missed the refractive index measured below the gap by 3% on average, while Abbe numbers were about a quarter too high, and absorption near the edge was often only half the measured."}, "notes": ["The onsets share the error of HSE06's gap. In our tests on 150 semiconductors to which it gave 1 to 4 eV, HSE06 missed the measured gap by 0.3 eV on average, and was up to about 1 eV too narrow in ionic ones.", "The remaining notes are on the crystal's structure and ground state.", "The gap in r²SCAN is typically 20 to 30% too narrow, by our tests."], "caution": "The crystal's structure or ground state is in some doubt; see the notes after the results.", "structure": {"cell": {"a": 6.878, "b": 15.345, "c": 5.821, "beta": 113.61}, "sites": [["Na", "4e", 0.0499, 0.1671, 0.0155], ["Na", "4e", 0.2804, 0.5312, 0.1645], ["Ge", "4e", 0.4503, 0.1708, 0.6468], ["S", "4e", 0.115, 0.1435, 0.5485], ["S", "4e", 0.326, 0.5671, 0.6717], ["S", "4e", 0.4805, 0.6925, 0.1996]], "relaxed_in": "r²SCAN", "starting_structure": "a calculated one from the Materials Project"}, "values": {"refractive_index_at_long_wavelengths": 2.06, "electronic_permittivity": 4.25, "refractive_index_at_589_nm": 2.14, "refractive_index_at_589_nm_by_polarisation": {"nearly perpendicular to the ab plane": 2.11, "at 8° from a": 2.15, "along b": 2.16}, "birefringence_at_long_wavelengths": 0.05, "birefringence_at_589_nm": 0.051, "abbe_number": 17, "onset_of_direct_absorption_at_1_per_μm_eV": 3.71, "onset_above_band_gap_eV": 0.06, "onset_of_direct_absorption_at_10_per_μm_eV": 4.13, "direct_absorption_at_589_nm_per_μm": 0, "efficiency_of_an_ideal_solar_cell_0.5_μm_thick_by_direct_absorption_percent": 0.5}, "ground_state": {"method": "r²SCAN", "program": "dft", "energy_above_hull_meV_per_atom": 0, "magnetic_order": "none"}, "notes_on_the_results": {"notes": ["Every transition is moved up by 0.60 eV, which makes the least direct gap 3.65 eV, as in HSE06. That is also its band gap.", "The transition across r²SCAN's least direct gap, at Γ, is allowed: its Kane energy 2|p|²/m is 2.12 eV, as a mean over polarisations.", "Some polarisation reaches 1 per μm at 3.66 eV, and at 4.06 eV all of them do, a spread of 0.41 eV. The first polarisation lies along c and the last nearly perpendicular to the bc plane, 85° apart.", "Up to 11 eV, the mean ε₂, smoothed, has peaks of 3.2 at 4.4 eV and 7.2 at 6.6 eV.", "The remaining notes are on the crystal's structure and ground state.", "Learned potentials relaxed some other structures of this formula and put them higher, and DFT didn't calculate them, so one may still be lower."]}, "run_times": {"this_property": ["HSE06 single point with band energies (24 atoms, 10 k-points, bands at 10 k-points): 49 s on 16 vCPUs (AMD EPYC).", "r²SCAN single point with independent-particle optics, 2 runs (24 atoms, 40 k-points): 16 s (1 k-point for the optics, 47 empty bands) and 6.5 min (104 empty bands) on 16 vCPUs (AMD EPYC).", "Together these used 2.0 vCPU-hours."]}}